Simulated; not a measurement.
{"formula": "Bi4As3Te", "space_group": "Pm", "property": "Bader charges", "method": {"name": "r²SCAN+rVV10, with Bader's analysis of the density", "program": "our DFT code", "known_error": "In our tests on over 100 crystals, our DFT code's and VASP's mean charges of an element differed by 0.01 e in the median, and by about 0.3 e at most, in perchlorates, where our DFT code's match a calculation with all the electrons."}, "notes": ["Sites are numbered by element in the order of the structure's list, and are given only where an element's atoms differ by 0.05 e or more.", "A Bader charge is not an oxidation state: in a salt it's usually smaller, and in an alloy it also counts how the atoms share the space.", "Our own script averages the atoms' charges, and gives any maximum of the density on a bond between two like atoms of a non-metal or metalloid to those atoms.", "Electrons between the atoms, as in an electride, count as an atom's unless the density has a maximum there.", "The values leave out spin–orbit coupling."], "values": {"mean_charges_e": {"Bi": 0.59, "As": -0.62, "Te": -0.5}, "charges_of_unlike_sites_e": {"As1": -0.59, "As2": -0.6, "As3": -0.66}, "mean_basin_volumes_Å3": {"Bi": 28.5, "As": 28.2, "Te": 35.2}}, "structure": {"cell": {"a": 7.673, "b": 4.139, "c": 7.684, "beta": 106.82}, "sites": [["Bi", "1a", 0, 0, 0], ["Bi", "1a", 0.4686, 0, 0.4641], ["Bi", "1b", 0.0234, 0.5, 0.4838], ["Bi", "1b", 0.5097, 0.5, 0.0032], ["As", "1a", 0.2374, 0, 0.6874], ["As", "1a", 0.7381, 0, 0.1937], ["As", "1b", 0.2456, 0.5, 0.2037], ["Te", "1b", 0.7452, 0.5, 0.7007]], "relaxed_in": "r²SCAN+rVV10", "starting_structure": "a calculated one from the Alexandria database"}, "ground_state": {"method": "r²SCAN+rVV10", "program": "our DFT code", "energy_above_hull_meV_per_atom": 66, "magnetic_order": "none"}, "run_times": {"this_property": ["Our DFT code, r²SCAN+rVV10 single point with Bader charges (8 atoms, 384 k-points): 20 s on 16 vCPUs (AMD EPYC)."]}}